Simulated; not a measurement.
{"formula": "Y4MgMn3O12", "space_group": "P-1", "property": "infrared spectrum", "method": {"name": "r²SCAN+U (U = 1.7 eV on Mn), from the harmonic vibrations at Γ and the Born charges, with those charges from Berry phases, and with the electronic permittivity in HSE06", "program": "dft", "known_error": "In our tests of r²SCAN on 200 measured infrared and Raman lines of 41 crystals, half of the frequencies were within 1.6% and nine in ten within 7%, soft ones worst, but no intensity was compared with a measurement; none of those tests was on a magnet."}, "notes": ["In our tests HSE06's electronic permittivity was 5% below the measured one in MnO, and 7 to 25% below PBEsol+U's in four oxides.", "By symmetry, the optical modes are 24Ag, seen in Raman spectra alone; and 33Au, seen in infrared spectra alone.", "Only a few kinds of bond are examined in naming a mode's motion, so it may also stretch others.", "The lines are at their harmonic, transverse frequencies. Stability away from Γ wasn't calculated. Intensities are areas, averaged over directions and for a mole of the formula as it's written. A relative one has the largest as 100, and is null where symmetry forbids the line. Only the main shares of the kinetic energy are given.", "The remaining notes are on the crystal's structure and ground state.", "In our tests on oxides, the gap in r²SCAN with a U missed measured ones by 0.5 eV on average, and was about as often too wide as too narrow.", "r²SCAN+U can choose the wrong magnetic order, or give one to a crystal that really has none."], "structure": {"cell": {"a": 5.25, "b": 5.606, "c": 7.553, "alpha": 89.69, "beta": 89.55, "gamma": 89.34}, "sites": [["Y", "2i", 0.0211, 0.5743, 0.7534], ["Y", "2i", 0.4849, 0.0699, 0.7498], ["Mg", "1a", 0, 0, 0], ["Mn", "1b", 0, 0, 0.5], ["Mn", "1e", 0.5, 0.5, 0], ["Mn", "1h", 0.5, 0.5, 0.5], ["O", "2i", 0.1041, 0.0348, 0.2568], ["O", "2i", 0.2071, 0.3199, 0.5574], ["O", "2i", 0.2068, 0.3135, 0.9474], ["O", "2i", 0.3039, 0.8123, 0.5528], ["O", "2i", 0.3176, 0.7907, 0.9418], ["O", "2i", 0.3871, 0.5386, 0.2404]], "relaxed_in": "r²SCAN+U (U = 1.7 eV on Mn)", "starting_structure": "a guess, made by putting other elements into another crystal's structure, and relaxing or resizing it with learned potentials"}, "values": {"infrared_active_lines": 33, "strongest_line_cm-1": 449, "its_intensity_km_per_mol": 2287, "total_intensity_km_per_mol": 17888, "highest_polar_longitudinal_frequency_cm-1": 718, "lines": [{"frequency_cm-1": 108, "symmetry": "Au", "relative_intensity": 0, "raman_active": false, "kinetic_energy": "Y 72%, O 15%"}, {"frequency_cm-1": 144, "symmetry": "Au", "relative_intensity": 1, "raman_active": false, "kinetic_energy": "Y 73%, Mn 17%"}, {"frequency_cm-1": 146, "symmetry": "Ag", "relative_intensity": null, "raman_active": true, "kinetic_energy": "Y 94%"}, {"frequency_cm-1": 147, "symmetry": "Ag", "relative_intensity": null, "raman_active": true, "kinetic_energy": "Y 91%"}, {"frequency_cm-1": 162, "symmetry": "Au", "relative_intensity": 0, "raman_active": false, "kinetic_energy": "Y 70%, Mn 20%"}, {"frequency_cm-1": 166, "symmetry": "Ag", "relative_intensity": null, "raman_active": true, "kinetic_energy": "Y 91%"}, {"frequency_cm-1": 179, "symmetry": "Ag", "relative_intensity": null, "raman_active": true, "kinetic_energy": "Y 79%, O 21%"}, {"frequency_cm-1": 180, "symmetry": "Au", "relative_intensity": 26, "raman_active": false, "kinetic_energy": "O 41%, Y 30%, Mn 28%"}, {"frequency_cm-1": 183, "symmetry": "Ag", "relative_intensity": null, "raman_active": true, "kinetic_energy": "Y 69%, O 31%"}, {"frequency_cm-1": 187, "symmetry": "Au", "relative_intensity": 20, "raman_active": false, "kinetic_energy": "O 42%, Mn 36%, Y 20%"}, {"frequency_cm-1": 201, "symmetry": "Au", "relative_intensity": 12, "raman_active": false, "kinetic_energy": "Mn 50%, Y 25%, O 17%"}, {"frequency_cm-1": 212, "symmetry": "Au", "relative_intensity": 44, "raman_active": false, "kinetic_energy": "Y 39%, O 36%, Mn 21%"}, {"frequency_cm-1": 216, "symmetry": "Ag", "relative_intensity": null, "raman_active": true, "kinetic_energy": "Y 95%"}, {"frequency_cm-1": 233, "symmetry": "Au", "relative_intensity": 6, "raman_active": false, "kinetic_energy": "Mn 71%"}, {"frequency_cm-1": 238, "symmetry": "Au", "relative_intensity": 31, "raman_active": false, "kinetic_energy": "Y 45%, Mn 28%, O 20%"}, {"frequency_cm-1": 264, "symmetry": "Ag", "relative_intensity": null, "raman_active": true, "kinetic_energy": "O 82%, Y 18%"}, {"frequency_cm-1": 275, "symmetry": "Ag", "relative_intensity": null, "raman_active": true, "kinetic_energy": "O 77%, Y 23%"}, {"frequency_cm-1": 278, "symmetry": "Au", "relative_intensity": 15, "raman_active": false, "kinetic_energy": "Mn 52%, O 40%"}, {"frequency_cm-1": 298, "symmetry": "Ag", "relative_intensity": null, "raman_active": true, "kinetic_energy": "O 95%"}, {"frequency_cm-1": 300, "symmetry": "Au", "relative_intensity": 32, "raman_active": false, "kinetic_energy": "Mn 49%, O 21%, Mg 16%"}, {"frequency_cm-1": 303, "symmetry": "Au", "relative_intensity": 5, "raman_active": false, "kinetic_energy": "O 71%, Mn 19%"}, {"frequency_cm-1": 314, "symmetry": "Ag", "relative_intensity": null, "raman_active": true, "kinetic_energy": "O 94%"}, {"frequency_cm-1": 318, "symmetry": "Au", "relative_intensity": 17, "raman_active": false, "kinetic_energy": "O 37%, Mg 36%, Mn 24%"}, {"frequency_cm-1": 328, "symmetry": "Au", "relative_intensity": 2, "raman_active": false, "kinetic_energy": "O 54%, Mg 23%, Mn 16%"}, {"frequency_cm-1": 332, "symmetry": "Au", "relative_intensity": 24, "raman_active": false, "kinetic_energy": "Mn 63%, O 23%"}, {"frequency_cm-1": 336, "symmetry": "Ag", "relative_intensity": null, "raman_active": true, "kinetic_energy": "O 98%"}, {"frequency_cm-1": 340, "symmetry": "Au", "relative_intensity": 39, "raman_active": false, "kinetic_energy": "O 59%, Mn 21%, Mg 16%"}, {"frequency_cm-1": 344, "symmetry": "Ag", "relative_intensity": null, "raman_active": true, "kinetic_energy": "O 93%"}, {"frequency_cm-1": 353, "symmetry": "Au", "relative_intensity": 2, "raman_active": false, "kinetic_energy": "O 63%, Mn 26%"}, {"frequency_cm-1": 356, "symmetry": "Au", "relative_intensity": 22, "raman_active": false, "kinetic_energy": "O 72%"}, {"frequency_cm-1": 382, "symmetry": "Au", "relative_intensity": 30, "raman_active": false, "kinetic_energy": "O 49%, Mg 29%, Mn 16%"}, {"frequency_cm-1": 382, "symmetry": "Ag", "relative_intensity": null, "raman_active": true, "kinetic_energy": "O 94%"}, {"frequency_cm-1": 391, "symmetry": "Ag", "relative_intensity": null, "raman_active": true, "kinetic_energy": "O 96%", "motion": "stretches Mn–O"}, {"frequency_cm-1": 393, "symmetry": "Au", "relative_intensity": 76, "raman_active": false, "kinetic_energy": "O 54%, Mn 23%, Mg 22%"}, {"frequency_cm-1": 412, "symmetry": "Au", "relative_intensity": 7, "raman_active": false, "kinetic_energy": "O 66%, Mn 16%, Mg 15%"}, {"frequency_cm-1": 422, "symmetry": "Au", "relative_intensity": 70, "raman_active": false, "kinetic_energy": "O 52%, Mn 35%"}, {"frequency_cm-1": 423, "symmetry": "Ag", "relative_intensity": null, "raman_active": true, "kinetic_energy": "O 98%"}, {"frequency_cm-1": 434, "symmetry": "Au", "relative_intensity": 4, "raman_active": false, "kinetic_energy": "Mn 41%, O 33%, Mg 21%"}, {"frequency_cm-1": 449, "symmetry": "Au", "relative_intensity": 100, "raman_active": false, "kinetic_energy": "O 75%, Mn 20%"}, {"frequency_cm-1": 455, "symmetry": "Ag", "relative_intensity": null, "raman_active": true, "kinetic_energy": "O 99%", "motion": "stretches Mn–O"}, {"frequency_cm-1": 463, "symmetry": "Ag", "relative_intensity": null, "raman_active": true, "kinetic_energy": "O 100%"}, {"frequency_cm-1": 488, "symmetry": "Ag", "relative_intensity": null, "raman_active": true, "kinetic_energy": "O 99%", "motion": "stretches Mn–O"}, {"frequency_cm-1": 490, "symmetry": "Au", "relative_intensity": 34, "raman_active": false, "kinetic_energy": "O 79%, Mn 17%"}, {"frequency_cm-1": 501, "symmetry": "Ag", "relative_intensity": null, "raman_active": true, "kinetic_energy": "O 99%"}, {"frequency_cm-1": 507, "symmetry": "Au", "relative_intensity": 11, "raman_active": false, "kinetic_energy": "O 83%", "motion": "stretches Mn–O"}, {"frequency_cm-1": 509, "symmetry": "Ag", "relative_intensity": null, "raman_active": true, "kinetic_energy": "O 100%"}, {"frequency_cm-1": 520, "symmetry": "Au", "relative_intensity": 1, "raman_active": false, "kinetic_energy": "O 98%"}, {"frequency_cm-1": 536, "symmetry": "Ag", "relative_intensity": null, "raman_active": true, "kinetic_energy": "O 99%", "motion": "stretches Mn–O"}, {"frequency_cm-1": 542, "symmetry": "Au", "relative_intensity": 2, "raman_active": false, "kinetic_energy": "O 81%, Mn 18%", "motion": "stretches Mn–O"}, {"frequency_cm-1": 545, "symmetry": "Au", "relative_intensity": 37, "raman_active": false, "kinetic_energy": "O 87%", "motion": "stretches Mn–O"}, {"frequency_cm-1": 552, "symmetry": "Au", "relative_intensity": 23, "raman_active": false, "kinetic_energy": "O 90%", "motion": "stretches Mn–O"}, {"frequency_cm-1": 553, "symmetry": "Ag", "relative_intensity": null, "raman_active": true, "kinetic_energy": "O 99%", "motion": "stretches Mn–O"}, {"frequency_cm-1": 564, "symmetry": "Au", "relative_intensity": 33, "raman_active": false, "kinetic_energy": "O 78%, Mn 18%", "motion": "stretches Mn–O"}, {"frequency_cm-1": 585, "symmetry": "Au", "relative_intensity": 36, "raman_active": false, "kinetic_energy": "O 80%, Mn 18%", "motion": "stretches Mn–O"}, {"frequency_cm-1": 594, "symmetry": "Ag", "relative_intensity": null, "raman_active": true, "kinetic_energy": "O 98%", "motion": "stretches Mn–O"}, {"frequency_cm-1": 607, "symmetry": "Au", "relative_intensity": 18, "raman_active": false, "kinetic_energy": "O 78%, Mn 22%", "motion": "stretches Mn–O"}, {"frequency_cm-1": 636, "symmetry": "Ag", "relative_intensity": null, "raman_active": true, "kinetic_energy": "O 99%", "motion": "stretches Mn–O"}]}, "ground_state": {"method": "r²SCAN+U", "program": "dft", "energy_above_hull_meV_per_atom": 8, "magnetic_order": "ferromagnetic"}, "notes_on_the_results": {"notes": ["The Born charges, as means over directions and each element's atoms, are 3.85 for Y, 2.44 for Mg, 3.46 for Mn and −2.35 for O. A line's dipole needn't follow from the mean Born charges, since their principal values run from 3.02 to 4.62 for Y, from 2.52 to 4.42 for Mn and from −3.59 to −1.51 for O.", "The remaining notes are on the crystal's structure and ground state.", "The gap depends on the magnetic order: on the k-points of the final runs in r²SCAN+U, an order with opposed spins at +9.7 meV per Mn has a gap about 0.3 eV wider than the given order's."]}, "run_times": {"this_property": ["r²SCAN+U finite-difference Γ-point phonons with their ground state (20 atoms, 180 k-points, spin-polarised): 22 min on 16 vCPUs (AMD EPYC).", "r²SCAN+U single point with Berry-phase polarisation, 61 runs (20 atoms, 245 k-points, spin-polarised): 24 to 70 s each on 16 vCPUs (AMD EPYC), summing to 54 min.", "HSE06 single point (20 atoms, 36 k-points, spin-polarised): 5.8 min on 16 vCPUs (AMD EPYC).", "HSE06 DFPT permittivity and Born charges with their ground state (20 atoms, 36 k-points, further k-points of its own for the field's response, spin-polarised): 14 min on 32 vCPUs (AMD EPYC).", "Together these used 29 vCPU-hours."]}}